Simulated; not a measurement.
{"stack_from_the_bottom_up": "Ru(0001) | 11 atomic planes of Ta-terminated WC-type TaN(0001) | Ru(0001)", "subject": "The electrical resistance and the adhesion of a thin crystalline layer between two conductors, as at the floor of a via in a chip's wiring.", "series": ["Conductors on both sides of 11 atomic planes of Ta-terminated WC-type TaN(0001) (what changes is the conductor, and with it the match of the lattices)", "Films of Ta-terminated WC-type TaN(0001) between two crystals of Ru(0001) (what changes is the film's thickness)"], "method": {"structure": "Plane-wave PAW r²SCAN in our DFT code, at 0 K, with a smooth cutoff centred on 510 eV and no spin–orbit coupling. The slab has 303 atoms and 100 Å², with vacuum beyond it and a dipole correction. Its crystals share one plane lattice, at which each bulk was relaxed along the normal. Each lead's outer planes keep that bulk's spacing, and the upper ones move as one block. The rest was relaxed with 8 k-points in the plane and 0.2 eV of Gaussian smearing, without spin.", "search": "The learned potentials PET-MAD-XS and PET-MAD proposed forms, in 360 relaxations and short anneals. Those varied each crystal's translation and twin, and the number of each lead's atoms at its face (by whole formula units), which come from or go to its bulk. 2 of 2 independent searches ended within 0.01 J/m² of PET-MAD's lowest. r²SCAN relaxed 4 forms, and the lowest that kept both leads' crystals whole is given. The faces, their terminations and orientation, and the repeat were chosen, and not searched. The interfaces were kept sharp, so mixing and reaction weren't tried.", "resistance": "Landauer transmission at zero bias between two semi-infinite perfect crystals, from plane-wave PAW DFT in our DFT code, in r²SCAN, PBEsol and LAK (the meta-GGA of Lebeda, Aschebrock and Kümmel), all on one structure. The junction's potential comes from a slab of 479 atoms, with about 15 Å or more of each crystal, k-points that span 38 Å or more, a Gaussian smearing of 0.1 eV and no search for lower electronic states. Each crystal's potential comes from a bulk run of its own. The plane waves fade out smoothly around 510 eV in r²SCAN, 480 eV in PBEsol and 570 eV in LAK. The conductance per area, G, is averaged over the electrons' energies at 300 K, with the atoms at rest, and is summed over 745 inequivalent k-points in r²SCAN, which the program refined. With G₁ and G₂ the perfect crystals' ballistic conductances, the specific resistance is 1/G − (1/G₁ + 1/G₂)/2, a formula that takes the arriving electrons' directions to be randomised. 1 fΩ m² is 10⁻¹⁵ Ω m².", "adhesion": "The work of adhesion parts two materials. A bare lead is left with a perfect, pure face, for which any atoms come from or go to its bulk, and a film stays on its other side. The stack has the same layers from both ends, so only its upper side was parted. Each half keeps the stack's plane lattice, and was shaken and relaxed by r²SCAN, with no search for reconstructions. The energies are single points with 16 k-points and 0.15 eV of smearing, extrapolated to none, each with a search for lower electronic states, which tries other magnetic orders in r²SCAN only. PBEsol and RPBE use r²SCAN's structures, scaled evenly to their own mean volume of the two leads."}, "checks_and_errors": {"resistance": "This method missed its lab check. On sharp joins of 27 pairs of elemental metals, the main method differed from the resistances measured in cold, mostly sputtered multilayers by a factor of 1.8 on average, with 16 too high, and several off by over threefold. A magnet counted by a quarter of the sum of its two spins' resistances. Without the 4 pairs that mix most in those samples the mean factor was 1.6. Where two pairs' measurements differ by over 75%, it ordered them rightly 83% of the time. Through a layer of h-BN it was many orders of magnitude under the one measurement, whose transferred sheet may not have been in clean contact. We found no usable measurement for a conducting liner, a residue or a compound's join. As a second code, SIESTA with TBtrans repeated 88 of our smaller junctions in PBEsol, on the same structures and by the same formula. Of those, 53 had a liner or residue, and 81 were drawn at random. It gave no result on 2 more. It hadn't finished 2 more. Our DFT code's whole resistance differed from SIESTA's by a median 1.9%, and by at most 17%.", "adhesion": "Works of adhesion missed our lab check, on 12 similar pairs, nearly all with Cu. Clean cells at 0 K differed from the measurements, most of which were made hot, by 99% of their size on average (10 too high).", "our_tests_of_these_stacks": "In 12 stacks, longer leads with refined k-points moved the resistance by under 4%, but by 9% through graphene. In eight, denser k-points moved the work by under 1%. Relaxing 4 Å more of each lead moved the work by up to 3%, and the resistance by up to 4% in six joins and by 5, 9 and 21% through three crystalline films. In 11 such stacks drawn at random, a search of twice the effort from another seed found a form over 0.01 J/m² lower once, by 0.08 J/m². The match matters more: Mo(001) | TiN(001) | Mo(001) had about three times the resistance and twice the adhesion with Mo[100] along TiN[110], atom for atom, as with their cube axes aligned, at 8:9 cells.", "limits": "The film has no vacancies or grain boundaries, and its atoms are at rest, so it lacks a real film's own resistivity, and its resistance needn't rise with its thickness. A real liner is often amorphous, off its formula or oxidised. A small repeat has no widely spaced misfit dislocations, and fixes the crystals' orientation and strain."}, "layers_in_r²SCAN": {"lower Ru": {"crystal": "hcp", "surface_cells": 16, "principal_strains_in_the_plane_percent": [-0.7, -0.7], "strain_along_the_normal_percent": 0.4}, "TaN": {"crystal": "WC type", "surface_cells": 13, "principal_strains_in_the_plane_percent": [1.4, 1.4], "height_from_its_lowest_atom_to_its_highest_A": 14.4, "mean_and_largest_distance_of_an_atom_from_its_crystal's_site_A": [0.02, 0.12], "least_angle_between_its_closest_rows_of_metal_atoms_and_those_of_the_crystal_below_deg": 14}, "upper Ru": {"crystal": "hcp", "surface_cells": 16, "principal_strains_in_the_plane_percent": [-0.7, -0.7], "strain_along_the_normal_percent": 0.4, "least_angle_between_its_closest_rows_of_metal_atoms_and_those_of_the_crystal_below_deg": 14}, "atoms_added_to_the_lower_and_the_upper_lead's_perfect_face": [0, 0]}, "resistance": {"by_method": {"r²SCAN": {"specific_resistance_fOhm_m2": 72.2, "conductance_per_fOhm_m2": 0.01373, "perfect_crystal's_ballistic_conductance_per_fOhm_m2": 1.7, "percent_of_channels_reflected": 99.2, "program's_estimate_of_the_k_sum's_error_in_the_conductance_percent": 1.0}, "PBEsol": {"specific_resistance_fOhm_m2": 76.3, "conductance_per_fOhm_m2": 0.01301, "perfect_crystal's_ballistic_conductance_per_fOhm_m2": 1.69, "percent_of_channels_reflected": 99.2, "program's_estimate_of_the_k_sum's_error_in_the_conductance_percent": 1.0}, "LAK": {"specific_resistance_fOhm_m2": 65.7, "conductance_per_fOhm_m2": 0.01509, "perfect_crystal's_ballistic_conductance_per_fOhm_m2": 1.71, "percent_of_channels_reflected": 99.1, "program's_estimate_of_the_k_sum's_error_in_the_conductance_percent": 1.0}}, "range_across_methods_as_percent_of_their_mean": 14.9, "what_it_adds_to_a_via_of_10_by_10_nm_in_r²SCAN_ohm": 722}, "adhesion": {"TaN | upper Ru": {"work_of_adhesion_J_m2": {"r²SCAN": 5.56, "PBEsol": 5.76, "RPBE": 4.82}, "work_functions_of_the_parted_faces_in_r²SCAN_eV": {"lower half": 5.09, "upper half": 4.99}}}, "with_copper_for_comparison": {"Cu(111) | 11 atomic planes of Ta-terminated WC-type TaN(0001) | Cu(111)": {"specific_resistance_fOhm_m2": {"r²SCAN": 2110, "PBEsol": 1290, "LAK": 2730}, "work_of_adhesion_J_m2": {"r²SCAN": 3.85, "PBEsol": 4.03, "RPBE": 3.15}}}, "bonds_and_charges_in_r²SCAN": {"lower Ru | TaN": {"spacing_of_the_two_first_layers_A": 2.3, "their_ranges_of_heights_A": [0.17, 0.02], "pairs_of_the_two_materials": {"Ru-N": {"shortest_A": 3.76}, "Ru-Ta": {"shortest_A": 2.5, "within_3.48_A": {"per_nm2": 48.0, "mean_A": 2.94}}}, "atoms_at_the_interface": {"lower Ru": {"Ru": {"atoms": 16, "mean_bader_charge_e": -0.33}}, "TaN": {"Ta": {"atoms": 13, "mean_bader_charge_e": 1.22}}}}, "TaN | upper Ru": {"spacing_of_the_two_first_layers_A": 2.3, "their_ranges_of_heights_A": [0.02, 0.16], "pairs_of_the_two_materials": {"N-Ru": {"shortest_A": 3.76}, "Ta-Ru": {"shortest_A": 2.5, "within_3.48_A": {"per_nm2": 48.0, "mean_A": 2.94}}}, "atoms_at_the_interface": {"TaN": {"Ta": {"atoms": 13, "mean_bader_charge_e": 1.22}}, "upper Ru": {"Ru": {"atoms": 16, "mean_bader_charge_e": -0.33}}}}, "the leads' deeper relaxed planes": {"lower Ru": {"Ru": {"atoms": 32, "mean_bader_charge_e": 0.0}}, "upper Ru": {"Ru": {"atoms": 32, "mean_bader_charge_e": 0.0}}}, "net_bader_charge_e_per_nm2": {"lower Ru": -5.2, "TaN": 10.4, "upper Ru": -5.2}}, "notes": ["In r²SCAN, PBEsol and LAK: under 1% of the channels pass, so this is tunnelling, for which the method gives only trends and orders of magnitude.", "r²SCAN found moments of up to 0.4 μB in the lower half, counting the slab's far faces. The other methods' single points lost them, so those moments may be an artefact of r²SCAN."], "structure": {"about": "The relaxed slab. Its first 32 atoms and its next 32 are perfect crystal, which the lower and the upper lead continue.", "cell_A": [[10.7408, 0.0, 0.0], [-5.3704, 9.3018, 0.0], [0.0, 0.0, 50.0]], "atoms_A": [["Ru", 0.0, 0.0, 8.639], ["Ru", -1.343, 2.325, 8.639], ["Ru", -2.685, 4.651, 8.639], ["Ru", -4.028, 6.976, 8.639], ["Ru", 2.685, 0.0, 8.639], ["Ru", 1.343, 2.325, 8.639], ["Ru", 0.0, 4.651, 8.639], ["Ru", -1.343, 6.976, 8.639], ["Ru", 5.37, 0.0, 8.639], ["Ru", 4.028, 2.325, 8.639], ["Ru", 2.685, 4.651, 8.639], ["Ru", 1.343, 6.976, 8.639], ["Ru", 8.056, 0.0, 8.639], ["Ru", 6.713, 2.325, 8.639], ["Ru", 5.37, 4.651, 8.639], ["Ru", 4.028, 6.976, 8.639], ["Ru", -4.028, 8.527, 6.5], ["Ru", 0.0, 1.55, 6.5], ["Ru", -1.343, 3.876, 6.5], ["Ru", -2.685, 6.201, 6.5], ["Ru", -1.343, 8.527, 6.5], ["Ru", 2.685, 1.55, 6.5], ["Ru", 1.343, 3.876, 6.5], ["Ru", 0.0, 6.201, 6.5], ["Ru", 1.343, 8.527, 6.5], ["Ru", 5.37, 1.55, 6.5], ["Ru", 4.028, 3.876, 6.5], ["Ru", 2.685, 6.201, 6.5], ["Ru", 4.028, 8.527, 6.5], ["Ru", 8.056, 1.55, 6.5], ["Ru", 6.713, 3.876, 6.5], ["Ru", 5.37, 6.201, 6.5], ["Ru", 0.306, 1.254, 40.466], ["Ru", -3.722, 8.23, 40.466], ["Ru", -2.379, 5.905, 40.466], ["Ru", -1.037, 3.579, 40.466], ["Ru", 8.362, 1.254, 40.466], ["Ru", 4.334, 8.23, 40.466], ["Ru", 5.676, 5.905, 40.466], ["Ru", 7.019, 3.579, 40.466], ["Ru", 5.676, 1.254, 40.466], ["Ru", 1.649, 8.23, 40.466], ["Ru", 2.991, 5.905, 40.466], ["Ru", 4.334, 3.579, 40.466], ["Ru", 2.991, 1.254, 40.466], ["Ru", -1.037, 8.23, 40.466], ["Ru", 0.306, 5.905, 40.466], ["Ru", 1.649, 3.579, 40.466], ["Ru", 1.649, 0.479, 42.605], ["Ru", -2.379, 7.455, 42.605], ["Ru", -1.037, 5.13, 42.605], ["Ru", 0.306, 2.804, 42.605], ["Ru", 9.704, 0.479, 42.605], ["Ru", 5.676, 7.455, 42.605], ["Ru", 7.019, 5.13, 42.605], ["Ru", 8.362, 2.804, 42.605], ["Ru", 7.019, 0.479, 42.605], ["Ru", 2.991, 7.455, 42.605], ["Ru", 4.334, 5.13, 42.605], ["Ru", 5.676, 2.804, 42.605], ["Ru", 4.334, 0.479, 42.605], ["Ru", 0.306, 7.455, 42.605], ["Ru", 1.649, 5.13, 42.605], ["Ru", 2.991, 2.804, 42.605], ["Ru", -3.988, 8.521, 15.092], ["Ru", 0.044, 1.481, 15.096], ["Ru", -1.25, 3.809, 15.093], ["Ru", -2.705, 6.241, 15.09], ["Ru", -1.372, 8.492, 15.091], ["Ru", 2.78, 1.544, 15.044], ["Ru", 1.443, 3.791, 14.949], ["Ru", -0.056, 6.122, 15.042], ["Ru", 1.255, 8.519, 15.096], ["Ru", 5.38, 1.663, 15.094], ["Ru", 4.053, 4.006, 14.948], ["Ru", 2.559, 6.156, 14.946], ["Ru", 3.92, 8.478, 15.095], ["Ru", 8.055, 1.551, 15.112], ["Ru", 6.752, 3.951, 15.095], ["Ru", 5.329, 6.287, 15.041], ["Ru", 5.345, 9.282, 12.935], ["Ru", 9.403, 2.297, 12.925], ["Ru", -2.655, 4.641, 12.934], ["Ru", -4.033, 6.985, 12.924], ["Ru", 2.693, 0.0, 12.926], ["Ru", 1.355, 2.285, 12.886], ["Ru", 0.007, 4.611, 12.889], ["Ru", -1.348, 6.97, 12.925], ["Ru", 5.364, 0.031, 12.935], ["Ru", 4.059, 2.352, 12.89], ["Ru", 2.687, 4.651, 12.836], ["Ru", 1.3, 6.987, 12.884], ["Ru", 8.027, 0.01, 12.925], ["Ru", 6.735, 2.346, 12.925], ["Ru", 5.4, 4.682, 12.884], ["Ru", 3.989, 6.992, 12.888], ["Ru", -4.03, 8.529, 10.791], ["Ru", -0.005, 1.536, 10.783], ["Ru", -1.341, 3.864, 10.784], ["Ru", -2.687, 6.199, 10.791], ["Ru", -1.341, 8.527, 10.791], ["Ru", 2.695, 1.545, 10.776], ["Ru", 1.339, 3.859, 10.759], ["Ru", -0.011, 6.194, 10.776], ["Ru", 1.331, 8.537, 10.783], ["Ru", 5.379, 1.558, 10.784], ["Ru", 4.043, 3.881, 10.758], ["Ru", 2.671, 6.212, 10.758], ["Ru", 4.016, 8.532, 10.784], ["Ru", 8.054, 1.551, 10.787], ["Ru", 6.727, 3.88, 10.783], ["Ru", 5.368, 6.213, 10.776], ["Ta", -1.907, 4.897, 17.353], ["Ta", 5.994, 5.527, 17.354], ["Ta", 3.201, 6.353, 17.354], ["Ta", 0.26, 7.084, 17.356], ["Ta", -2.691, 7.751, 17.373], ["Ta", 5.185, 8.498, 17.353], ["Ta", 2.312, 9.212, 17.374], ["Ta", 4.756, 0.557, 17.353], ["Ta", 1.779, 1.34, 17.355], ["Ta", -1.089, 2.053, 17.374], ["Ta", 6.809, 2.689, 17.374], ["Ta", 3.889, 3.348, 17.355], ["Ta", 0.94, 4.251, 17.356], ["N", -1.444, 6.57, 18.817], ["N", 6.402, 7.261, 18.816], ["N", 3.526, 8.003, 18.842], ["N", 0.634, 8.721, 18.845], ["N", 3.077, 0.121, 18.817], ["N", 0.174, 0.846, 18.846], ["N", 8.047, 1.55, 18.867], ["N", 5.156, 2.24, 18.843], ["N", 2.231, 2.992, 18.81], ["N", -0.65, 3.708, 18.843], ["N", 7.224, 4.385, 18.846], ["N", 4.336, 5.094, 18.809], ["N", 1.463, 5.865, 18.81], ["Ta", -1.866, 4.893, 20.244], ["Ta", 5.985, 5.596, 20.238], ["Ta", 3.098, 6.317, 20.234], ["Ta", 0.205, 7.042, 20.239], ["Ta", -2.693, 7.751, 20.24], ["Ta", 5.159, 8.463, 20.244], ["Ta", 2.269, 9.182, 20.255], ["Ta", 4.738, 0.595, 20.244], ["Ta", 1.842, 1.314, 20.239], ["Ta", -1.043, 2.031, 20.255], ["Ta", 6.806, 2.738, 20.255], ["Ta", 3.91, 3.453, 20.235], ["Ta", 1.023, 4.182, 20.236], ["N", -1.451, 6.561, 21.681], ["N", 6.397, 7.271, 21.68], ["N", 3.508, 7.986, 21.686], ["N", 0.612, 8.705, 21.687], ["N", 3.087, 0.119, 21.681], ["N", 0.199, 0.834, 21.687], ["N", 8.048, 1.55, 21.695], ["N", 5.151, 2.263, 21.686], ["N", 2.26, 2.982, 21.679], ["N", -0.627, 3.702, 21.687], ["N", 7.222, 4.412, 21.686], ["N", 4.33, 5.123, 21.677], ["N", 1.441, 5.845, 21.678], ["Ta", -1.866, 4.89, 23.118], ["Ta", 5.983, 5.603, 23.114], ["Ta", 3.092, 6.319, 23.113], ["Ta", 0.199, 7.037, 23.116], ["Ta", -2.693, 7.751, 23.116], ["Ta", 5.157, 8.466, 23.117], ["Ta", 2.265, 9.181, 23.122], ["Ta", 4.742, 0.595, 23.118], ["Ta", 1.85, 1.312, 23.116], ["Ta", -1.041, 2.028, 23.122], ["Ta", 6.808, 2.742, 23.121], ["Ta", 3.915, 3.457, 23.113], ["Ta", 1.025, 4.175, 23.114], ["N", -1.454, 6.559, 24.553], ["N", 6.396, 7.274, 24.551], ["N", 3.504, 7.989, 24.552], ["N", 0.612, 8.704, 24.555], ["N", 3.09, 0.119, 24.553], ["N", 0.2, 0.835, 24.554], ["N", 8.048, 1.549, 24.556], ["N", 5.156, 2.264, 24.552], ["N", 2.264, 2.981, 24.55], ["N", -0.628, 3.697, 24.554], ["N", 7.222, 4.412, 24.552], ["N", 4.33, 5.127, 24.548], ["N", 1.437, 5.843, 24.55], ["Ta", -1.868, 4.89, 25.99], ["Ta", 5.982, 5.605, 25.983], ["Ta", 3.09, 6.319, 25.983], ["Ta", 0.197, 7.035, 25.99], ["Ta", -2.693, 7.753, 25.99], ["Ta", 5.157, 8.468, 25.988], ["Ta", 2.265, 9.18, 25.991], ["Ta", 4.744, 0.595, 25.991], ["Ta", 1.852, 1.312, 25.989], ["Ta", -1.04, 2.027, 25.991], ["Ta", 6.809, 2.741, 25.989], ["Ta", 3.917, 3.457, 25.983], ["Ta", 1.023, 4.173, 25.987], ["N", -1.457, 6.56, 27.426], ["N", 6.396, 7.279, 27.418], ["N", 3.504, 7.99, 27.418], ["N", 0.612, 8.701, 27.426], ["N", 3.094, 0.121, 27.426], ["N", 0.201, 0.837, 27.425], ["N", 8.049, 1.546, 27.426], ["N", 5.16, 2.262, 27.419], ["N", 2.264, 2.981, 27.418], ["N", -0.631, 3.697, 27.425], ["N", 7.222, 4.412, 27.418], ["N", 4.33, 5.127, 27.409], ["N", 1.433, 5.841, 27.418], ["Ta", -1.876, 4.891, 28.866], ["Ta", 5.979, 5.609, 28.849], ["Ta", 3.088, 6.316, 28.849], ["Ta", 0.192, 7.03, 28.869], ["Ta", -2.695, 7.759, 28.869], ["Ta", 5.157, 8.471, 28.861], ["Ta", 2.267, 9.173, 28.866], ["Ta", 4.75, 0.593, 28.87], ["Ta", 1.858, 1.318, 28.865], ["Ta", -1.04, 2.027, 28.866], ["Ta", 6.811, 2.739, 28.861], ["Ta", 3.922, 3.458, 28.85], ["Ta", 1.021, 4.173, 28.86], ["N", -1.486, 6.569, 30.294], ["N", 6.373, 7.286, 30.261], ["N", 3.506, 7.962, 30.259], ["N", 0.618, 8.672, 30.295], ["N", 3.116, 0.141, 30.294], ["N", 0.208, 0.846, 30.287], ["N", 8.054, 1.537, 30.288], ["N", 5.178, 2.279, 30.262], ["N", 2.286, 2.997, 30.259], ["N", -0.641, 3.698, 30.288], ["N", 7.197, 4.424, 30.259], ["N", 4.329, 5.128, 30.237], ["N", 1.438, 5.818, 30.261], ["Ta", -1.94, 4.917, 31.75], ["Ta", 5.933, 5.631, 31.73], ["Ta", 3.091, 6.266, 31.73], ["Ta", 0.172, 6.925, 31.749], ["Ta", -2.777, 7.828, 31.748], ["Ta", 5.116, 8.475, 31.751], ["Ta", 2.276, 9.105, 31.75], ["Ta", 4.853, 0.629, 31.75], ["Ta", 1.913, 1.36, 31.749], ["Ta", -1.039, 2.027, 31.732], ["Ta", 6.837, 2.774, 31.751], ["Ta", 3.964, 3.488, 31.73], ["Ta", 1.038, 4.135, 31.751], ["Ru", 1.592, 0.4, 34.063], ["Ru", -2.279, 7.371, 34.157], ["Ru", -0.942, 5.124, 34.061], ["Ru", 0.277, 2.769, 34.013], ["Ru", 9.684, 0.518, 34.014], ["Ru", 5.77, 7.388, 34.012], ["Ru", 7.064, 5.06, 34.008], ["Ru", 8.402, 2.799, 34.012], ["Ru", 6.978, 0.564, 34.063], ["Ru", 3.03, 7.53, 34.009], ["Ru", 4.333, 5.13, 33.993], ["Ru", 5.57, 2.756, 34.009], ["Ru", 4.207, 0.433, 34.157], ["Ru", 0.33, 7.586, 34.156], ["Ru", 1.659, 5.243, 34.011], ["Ru", 2.904, 2.798, 34.008], ["Ru", 0.3, 1.247, 36.18], ["Ru", -3.715, 8.191, 36.216], ["Ru", -2.367, 5.864, 36.22], ["Ru", -1.028, 3.58, 36.179], ["Ru", 8.356, 1.262, 36.18], ["Ru", 4.364, 8.22, 36.17], ["Ru", 5.681, 5.876, 36.18], ["Ru", 6.994, 3.56, 36.17], ["Ru", 5.637, 1.269, 36.216], ["Ru", 1.678, 8.262, 36.22], ["Ru", 3.013, 5.925, 36.18], ["Ru", 4.305, 3.589, 36.18], ["Ru", 2.949, 1.265, 36.22], ["Ru", -1.035, 8.231, 36.269], ["Ru", 0.337, 5.931, 36.215], ["Ru", 1.642, 3.611, 36.17], ["Ru", 1.638, 0.471, 38.329], ["Ru", -2.383, 7.438, 38.346], ["Ru", -1.026, 5.124, 38.329], ["Ru", 0.308, 2.805, 38.314], ["Ru", 9.703, 0.476, 38.314], ["Ru", 5.678, 7.443, 38.321], ["Ru", 7.014, 5.116, 38.322], ["Ru", 8.359, 2.807, 38.314], ["Ru", 7.017, 0.491, 38.328], ["Ru", 3.005, 7.459, 38.322], ["Ru", 4.333, 5.13, 38.318], ["Ru", 5.664, 2.809, 38.32], ["Ru", 4.32, 0.49, 38.347], ["Ru", 0.322, 7.461, 38.347], ["Ru", 1.658, 5.137, 38.32], ["Ru", 2.98, 2.814, 38.322]]}, "run_times": ["r²SCAN relaxation of a bulk crystal, in our DFT code, 2 runs (2 atoms): 8 s each on 8 vCPUs (AMD EPYC).", "r²SCAN relaxation of the bulk crystals on their common plane lattice, in our DFT code (2 atoms): 31 s on 16 vCPUs (AMD EPYC).", "search for the stack's forms with the learned potentials PET-MAD-XS and PET-MAD, 2 runs (303 atoms): 1,127 to 1,739 s each on 32 vCPUs (AMD EPYC).", "r²SCAN relaxation of the stack, in our DFT code, 4 runs (302 to 303 atoms): 124 to 147 s each on one H200.", "r²SCAN single point of a strained bulk crystal, in our DFT code (2 atoms): 19 s on 16 vCPUs (AMD EPYC).", "r²SCAN single point, in our DFT code, 3 runs (80 to 303 atoms): 46 to 553 s each on one H200.", "r²SCAN relaxation of one of the parted halves, in our DFT code, 2 runs (80 to 223 atoms): 13 to 49 s each on one H200.", "PBEsol relaxation of a bulk crystal, in our DFT code (2 atoms): 10 s on 8 vCPUs (AMD EPYC).", "PBEsol single point, in our DFT code, 3 runs (80 to 303 atoms): 26 to 156 s each on one H200.", "RPBE relaxation of a bulk crystal, in our DFT code (2 atoms): 10 s on 8 vCPUs (AMD EPYC).", "RPBE single point, in our DFT code, 3 runs (80 to 303 atoms): 26 to 157 s each on one H200.", "r²SCAN transmission in our DFT code, 2 runs (479 atoms): 350 to 2,012 s each on one H200.", "PBEsol transmission in our DFT code, 2 runs (479 atoms): 325 to 2,035 s each on one H200.", "LAK transmission in our DFT code, 2 runs (479 atoms): 381 to 1,741 s each on one H200."]}